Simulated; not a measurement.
{"material": "amorphous SiO₂/largely crystalline HfO₂ with an oxide layer of 75% Zr and 25% B", "family": "dipole layers between amorphous silica and largely crystalline hafnia", "design": {"dopant": "B", "codopant": "Zr", "share": 75}, "added_cations_1e14_per_cm2": {"B": 1.81, "Zr": 5.44}, "method": "Learned potentials made this structure. NEP89 quenched the two films, and PET-MAD relaxed them, and then, with every mass set to 25 u, melted the middle of the stack at 5000 K, held it at 3200 K for 4.5 ps, cooled it to 1400 K in 9 ps and then to 100 K, and relaxed it. r²SCAN at 500 eV (PAW, Γ point, dipole correction) then relaxed it for up to 12 steps, towards 0.12 eV/Å. Atoms tagged 0 stayed where the potentials put them, and those tagged 2 moved as one body. The undoped stacks' and crystalline oxides' values were calculated beforehand in the DFT code, with the same PAW files. A threshold shift is the vacuum step of a blank, which is the same stack with a layer of HfO₂, less this stack's.", "check_against_measurements": "This method missed its check: for six elements, differences between mean shifts were 0.32 V off, where 0.25 was allowed and predicting no change gives 0.44. That supports a large change's direction, and not its size. The other quantities are unchecked. No measured shift was compared for B. No measured shift was compared for Zr.", "limits": "There is no silicon channel, gate metal or fixed charge, and the layer was put at the interface by hand. The potentials have no explicit long-range electrostatics. PET-MAD's energies favour large dipoles more than r²SCAN's do, so it probably exaggerates differences between layers. The slab's free faces can set its gap. The melt's height is fixed by an assumed volume for each oxide, which the added thickness mostly repeats.", "note": "This is one small glass. Its step scatters from glass to glass by 0.6 to 1.2 V, depending on the layer, so only the mean of many is a prediction. A state's shares are as the DFT code divides it among the atoms, and another division would give other shares.", "zero_of_the_shifts": "The blank only adds HfO₂ to HfO₂, which should shift nothing, yet its vacuum step lies 0.26 ± 0.05 V from that of the stack with no layer, for an unknown cause. So the zero of these shifts is unsure by about that much, and those from the blank were mostly more negative than the measured ones. This layer's mean shift is negative from the blank and positive from the stack with no layer, so the calculation doesn't show which way it moves a threshold.", "threshold_shift_of_all_cells_V": {"mean": -0.106, "standard_error": 0.074, "cells": 128, "mean_from_the_stack_with_no_layer": 0.158}, "r2SCAN": {"vacuum_step_hafnia_less_silica_eV": -1.27, "slab_gap_eV": 3.581, "highest_filled_state_shares": {"Si": 0.0, "O": 0.94, "Hf": 0.06, "Zr": 0.0, "B": 0.0}, "lowest_empty_state_shares": {"Si": 0.0, "O": 0.41, "Hf": 0.59, "Zr": 0.0, "B": 0.0}, "threshold_shift_V": 0.11, "largest_force_left_eV_per_angstrom": 0.087, "dopants": {"B": {"effective_coordination_number": 2.93, "oxygen_bond_angstrom": 1.371, "share_of_its_oxygens_on_Si": 0.33, "share_of_its_oxygens_on_Hf": 0.5}, "Zr": {"effective_coordination_number": 5.2, "oxygen_bond_angstrom": 2.078, "share_of_its_oxygens_on_Si": 0.35, "share_of_its_oxygens_on_Hf": 0.52}}, "Si_O_Si_bridges": 43, "oxygens_on_one_Si": 10, "O_O_bonds": 0}, "structure_from_the_learned_potentials": {"cell_angstrom": [10.5, 10.5, 29.0], "elements": "Si Si O O Si O Si O Si Si O O O O O O Si O O Si O O Si O O O O O Si O O O O Si O O Si Si O O Si O Si Si O O Si Si O O O O O O Si O O O O O O O Si O O Si O Si Si O O Si O O O O O O Hf O Hf O O O Hf O O O O O O O Hf O O Hf O O O Hf O Hf Hf Hf Hf O Hf O Hf Hf O Hf O O O O O Hf O O Hf Hf O O Hf Hf O O O O O O O O O Hf Hf O O O Hf O Hf Hf O Zr O O Zr O O Zr Zr O B Zr O O O O Zr O O B O O O", "tags": "01010000111000011101111001001111111001100001110001010110001110011110111022211112211121111122122211112122122121122121211221212111121112221121111211111111111111111111111", "positions_angstrom": [[4.026, 0.804, 5.975], [8.743, 4.559, 10.171], [7.85, 9.579, 5.129], [7.998, 5.94, 9.767], [6.425, 9.243, 5.886], [7.815, 1.216, 8.342], [9.622, 6.257, 5.804], [5.628, 2.714, 8.622], [4.749, 7.767, 10.829], [2.456, 2.662, 10.454], [1.343, 5.535, 11.709], [0.784, 2.546, 5.284], [5.471, 4.987, 5.335], [0.204, 5.222, 5.103], [9.85, 6.064, 7.422], [5.865, 7.588, 9.629], [6.916, 2.098, 9.357], [1.83, 10.044, 9.465], [6.724, 6.075, 7.396], [6.569, 6.242, 9.023], [10.109, 4.398, 9.341], [3.45, 3.866, 10.014], [0.413, 4.292, 12.079], [9.876, 7.841, 5.457], [8.093, 5.905, 5.294], [3.864, 9.122, 10.695], [2.8, 4.302, 5.223], [1.184, 4.244, 7.296], [5.633, 7.732, 13.85], [6.332, 1.22, 10.578], [1.612, 6.079, 9.091], [2.104, 2.02, 9.037], [9.324, 4.445, 11.694], [4.65, 3.986, 8.923], [5.615, 5.076, 9.561], [3.598, 0.368, 7.508], [8.024, 10.09, 8.252], [2.075, 6.459, 10.598], [5.489, 7.82, 12.246], [4.524, 2.376, 5.819], [1.084, 0.961, 5.587], [5.212, 10.276, 5.502], [9.383, 9.387, 5.698], [8.769, 9.887, 11.392], [0.21, 3.921, 13.668], [3.311, 1.673, 11.385], [1.238, 4.073, 5.684], [2.177, 0.593, 8.297], [4.113, 4.438, 7.476], [3.101, 1.833, 17.003], [6.049, 7.687, 5.488], [3.676, 6.532, 10.752], [2.629, 0.649, 5.106], [8.427, 9.71, 9.79], [6.477, 0.807, 12.124], [6.734, 9.429, 7.488], [9.28, 9.691, 7.304], [1.032, 0.646, 7.175], [7.813, 3.284, 9.951], [1.129, 3.041, 11.319], [1.485, 7.913, 10.887], [10.432, 10.447, 5.005], [4.257, 4.004, 5.918], [6.267, 9.068, 14.675], [6.839, 6.73, 14.191], [2.248, 9.36, 10.885], [9.471, 0.803, 11.959], [0.467, 5.274, 8.316], [4.001, 1.785, 12.84], [9.557, 8.634, 11.946], [1.714, 9.889, 12.3], [6.55, 6.152, 5.801], [5.532, 9.811, 23.183], [7.998, 8.392, 21.84], [2.983, 9.935, 23.296], [6.457, 3.444, 14.79], [8.408, 1.628, 15.218], [0.042, 1.201, 21.166], [9.616, 0.224, 16.402], [0.006, 9.963, 23.339], [9.834, 1.388, 22.986], [8.842, 1.67, 17.702], [0.27, 8.259, 21.306], [0.89, 4.504, 16.976], [9.601, 4.726, 22.853], [0.317, 1.23, 14.818], [7.339, 9.973, 12.191], [2.665, 8.289, 17.714], [9.386, 3.97, 19.116], [0.359, 4.785, 21.205], [3.094, 6.592, 23.224], [8.022, 4.54, 21.669], [2.49, 1.25, 18.729], [0.598, 3.051, 23.133], [8.467, 6.418, 23.314], [6.754, 9.996, 21.613], [2.856, 4.691, 18.162], [8.578, 4.514, 16.54], [5.435, 4.977, 21.153], [7.421, 2.936, 16.44], [5.562, 1.336, 21.377], [3.937, 8.582, 19.263], [4.237, 8.274, 22.734], [1.927, 3.047, 21.607], [5.758, 1.589, 19.276], [2.75, 8.302, 21.32], [1.639, 9.998, 21.69], [7.471, 2.385, 20.101], [4.289, 1.088, 22.987], [9.278, 2.082, 19.548], [1.661, 6.609, 19.6], [9.659, 8.067, 22.891], [0.407, 6.478, 23.195], [5.28, 8.568, 20.99], [2.828, 4.84, 21.379], [6.355, 4.242, 18.178], [5.815, 1.778, 23.995], [4.682, 4.776, 19.207], [4.144, 2.766, 19.491], [8.685, 2.998, 23.695], [6.963, 6.366, 21.796], [0.765, 4.835, 19.054], [8.073, 0.908, 22.265], [1.292, 2.791, 19.578], [4.357, 4.975, 22.888], [7.626, 8.606, 18.543], [5.594, 8.746, 17.887], [9.574, 9.259, 18.333], [4.269, 0.172, 19.011], [3.514, 3.052, 23.057], [1.835, 9.873, 19.62], [7.357, 6.829, 19.738], [1.536, 9.4, 14.994], [5.586, 6.804, 23.17], [2.767, 1.184, 21.465], [1.721, 6.502, 21.626], [8.14, 5.464, 18.283], [7.049, 10.268, 19.621], [6.046, 4.331, 23.675], [2.616, 5.623, 15.894], [2.251, 0.76, 15.559], [4.436, 6.686, 19.207], [0.708, 8.066, 18.445], [6.875, 2.845, 22.755], [3.801, 9.884, 15.833], [0.427, 8.612, 13.427], [7.18, 2.119, 12.932], [6.09, 1.482, 17.219], [0.429, 5.755, 15.206], [5.005, 3.092, 12.922], [0.948, 0.514, 17.305], [5.664, 10.102, 16.416], [8.068, 7.911, 15.235], [9.539, 6.832, 14.339], [6.202, 2.96, 13.577], [2.704, 7.886, 15.668], [2.991, 1.793, 14.045], [0.627, 7.313, 16.57], [7.829, 7.098, 17.102], [4.245, 7.427, 14.55], [9.538, 1.989, 13.571], [1.54, 7.007, 14.047], [5.075, 0.547, 12.88], [2.249, 4.901, 16.96], [9.447, 9.412, 14.773], [9.922, 6.385, 18.697], [7.739, 9.671, 16.696]]}, "structure_after_r2SCAN": {"cell_angstrom": [10.5, 10.5, 29.0], "elements": "Si Si O O Si O Si O Si Si O O O O O O Si O O Si O O Si O O O O O Si O O O O Si O O Si Si O O Si O Si Si O O Si Si O O O O O O Si O O O O O O O Si O O Si O Si Si O O Si O O O O O O Hf O Hf O O O Hf O O O O O O O Hf O O Hf O O O Hf O Hf Hf Hf Hf O Hf O Hf Hf O Hf O O O O O Hf O O Hf Hf O O Hf Hf O O O O O O O O O Hf Hf O O O Hf O Hf Hf O Zr O O Zr O O Zr Zr O B Zr O O O O Zr O O B O O O", "tags": "01010000111000011101111001001111111001100001110001010110001110011110111022211112211121111122122211112122122121122121211221212111121112221121111211111111111111111111111", "positions_angstrom": [[4.026, 0.804, 5.975], [8.755, 4.548, 10.172], [7.85, 9.579, 5.129], [8.018, 5.932, 9.764], [6.425, 9.243, 5.886], [7.815, 1.216, 8.342], [9.622, 6.257, 5.804], [5.628, 2.714, 8.622], [4.804, 7.75, 10.743], [2.518, 2.652, 10.445], [1.381, 5.457, 11.631], [0.784, 2.546, 5.284], [5.471, 4.987, 5.335], [0.204, 5.222, 5.103], [9.85, 6.064, 7.422], [5.88, 7.593, 9.521], [6.92, 2.094, 9.354], [1.858, 9.998, 9.437], [6.724, 6.075, 7.396], [6.598, 6.228, 9.008], [10.124, 4.385, 9.338], [3.444, 3.898, 9.987], [0.442, 4.223, 12.009], [9.876, 7.841, 5.457], [8.093, 5.905, 5.294], [3.932, 9.115, 10.656], [2.8, 4.302, 5.223], [1.184, 4.244, 7.296], [5.879, 7.533, 13.678], [6.369, 1.167, 10.548], [1.585, 6.14, 9.072], [2.144, 2.002, 9.042], [9.355, 4.432, 11.684], [4.666, 3.995, 8.916], [5.641, 5.072, 9.562], [3.598, 0.368, 7.508], [8.024, 10.09, 8.252], [2.117, 6.431, 10.575], [5.628, 7.755, 12.104], [4.524, 2.376, 5.819], [1.084, 0.961, 5.587], [5.212, 10.276, 5.502], [9.383, 9.387, 5.698], [8.867, 9.767, 11.344], [0.336, 3.768, 13.583], [3.444, 1.72, 11.362], [1.238, 4.073, 5.684], [2.177, 0.593, 8.297], [4.113, 4.438, 7.476], [3.493, 1.523, 16.841], [6.049, 7.687, 5.488], [3.716, 6.527, 10.678], [2.629, 0.649, 5.106], [8.451, 9.648, 9.758], [6.6, 0.745, 12.08], [6.734, 9.429, 7.488], [9.28, 9.691, 7.304], [1.032, 0.646, 7.175], [7.822, 3.279, 9.942], [1.151, 2.966, 11.263], [1.584, 7.891, 10.988], [10.432, 10.447, 5.005], [4.257, 4.004, 5.918], [6.514, 8.824, 14.546], [7.119, 6.534, 13.896], [2.328, 9.362, 10.856], [9.621, 0.661, 11.86], [0.467, 5.274, 8.316], [4.168, 1.802, 12.806], [9.651, 8.498, 11.875], [1.803, 9.929, 12.254], [6.55, 6.152, 5.801], [5.973, 9.438, 22.984], [8.439, 8.018, 21.642], [3.424, 9.561, 23.097], [6.723, 3.309, 14.741], [8.625, 1.304, 15.056], [0.478, 0.864, 20.969], [9.939, -0.09, 16.248], [0.446, 9.589, 23.14], [10.275, 1.015, 22.787], [9.195, 1.348, 17.518], [0.7, 7.877, 21.101], [1.287, 4.195, 16.773], [10.042, 4.352, 22.654], [0.566, 1.023, 14.743], [7.448, 9.906, 12.152], [3.054, 7.952, 17.54], [9.82, 3.628, 18.904], [0.8, 4.419, 21.01], [3.535, 6.219, 23.025], [8.463, 4.166, 21.47], [2.89, 0.899, 18.54], [1.038, 2.678, 22.934], [8.908, 6.044, 23.115], [7.195, 9.623, 21.414], [3.296, 4.36, 17.899], [8.99, 4.17, 16.356], [5.87, 4.605, 20.952], [7.735, 2.657, 16.3], [6.003, 0.962, 21.178], [4.349, 8.203, 19.064], [4.678, 7.901, 22.536], [2.368, 2.674, 21.408], [6.171, 1.237, 19.109], [3.191, 7.928, 21.121], [2.08, 9.624, 21.491], [7.911, 2.03, 19.908], [4.73, 0.715, 22.788], [9.715, 1.749, 19.337], [2.097, 6.254, 19.401], [10.1, 7.694, 22.692], [0.848, 6.104, 22.996], [5.709, 8.209, 20.793], [3.268, 4.466, 21.181], [6.781, 3.9, 18.004], [6.256, 1.405, 23.796], [5.086, 4.415, 18.996], [4.559, 2.42, 19.35], [9.126, 2.624, 23.496], [7.404, 5.993, 21.598], [1.194, 4.49, 18.849], [8.514, 0.534, 22.066], [1.728, 2.454, 19.378], [4.798, 4.602, 22.69], [7.989, 8.263, 18.329], [5.957, 8.366, 17.689], [9.936, 8.923, 18.137], [4.69, -0.185, 18.76], [3.954, 2.679, 22.859], [2.228, 9.508, 19.435], [7.785, 6.472, 19.543], [1.769, 9.179, 14.856], [6.026, 6.431, 22.972], [3.208, 0.81, 21.267], [2.161, 6.128, 21.427], [8.574, 5.142, 18.081], [7.434, 9.911, 19.425], [6.486, 3.957, 23.476], [2.941, 5.377, 15.672], [2.535, 0.526, 15.404], [4.874, 6.321, 19.027], [1.093, 7.749, 18.301], [7.315, 2.472, 22.556], [4.079, 9.628, 15.639], [0.657, 8.422, 13.26], [7.361, 2.042, 12.838], [6.448, 1.171, 17.058], [0.74, 5.504, 15.065], [5.208, 3.073, 12.898], [1.307, 0.229, 17.176], [5.934, 9.813, 16.296], [8.337, 7.639, 15.036], [9.818, 6.554, 14.216], [6.423, 2.884, 13.516], [2.982, 7.65, 15.481], [3.141, 1.786, 13.997], [0.97, 7.051, 16.426], [8.205, 6.758, 16.892], [4.532, 7.135, 14.404], [9.773, 1.784, 13.496], [1.796, 6.817, 13.886], [5.201, 0.528, 12.86], [2.643, 4.606, 16.724], [9.692, 9.159, 14.593], [10.343, 6.044, 18.528], [8.046, 9.363, 16.532]]}, "run_times": ["melt and quench of 2 cells with the learned potential PET-MAD, 64 runs (167 atoms): 2,121 to 6,222 s each on 4 vCPUs (AMD EPYC, Intel Xeon).", "r²SCAN relaxation, 128 runs (167 atoms): 126 to 1,137 s each on 16 vCPUs (AMD EPYC, Intel Xeon).", "HSE06 single point, 4 runs (167 atoms): 639 to 1,405 s each on 16 vCPUs (AMD EPYC, Intel Xeon)."]}